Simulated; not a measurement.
{"formula": "Sc2Zn3Ga3", "space_group": "Pmmm", "property": "electric field gradients and quadrupole couplings", "method": {"name": "r²SCAN", "program": "dft", "known_error": "In our tests on 74 crystals, 83 quadrupole couplings of various elements lay typically 10% from the measured ones, and within 25% four times in five, though small ones can be far off."}, "notes": ["The gradients are for atoms at rest. Vzz is the tensor's principal value of largest size. A coupling is the size of eQVzz/h, for the isotope's tabulated quadrupole moment Q (Stone, IAEA, INDC(NDS)-0833, 2021). A site's number counts its element's sites in the structure's order."], "caution": "Some of these results are doubtful; see the notes after them.", "values": {"sites": {"Sc": {"Vzz_1e21_V_per_m2": 0.25, "asymmetry": 0.49, "isotope": "45Sc", "quadrupole_coupling_size_MHz": 1.35, "highest_NQR_line_MHz": 0.283}, "Zn1": {"Vzz_1e21_V_per_m2": 2.4, "asymmetry": 0.11, "isotope": "67Zn", "quadrupole_coupling_size_MHz": 7.08, "highest_NQR_line_MHz": 2.12}, "Zn2": {"Vzz_1e21_V_per_m2": 2.52, "asymmetry": 0.05, "isotope": "67Zn", "quadrupole_coupling_size_MHz": 7.45, "highest_NQR_line_MHz": 2.23}, "Ga1": {"Vzz_1e21_V_per_m2": 6.43, "asymmetry": 0.1, "Vzz_axis": "along b", "isotope": "69Ga", "quadrupole_coupling_size_MHz": 26.6, "highest_NQR_line_MHz": 13.3}, "Ga2": {"Vzz_1e21_V_per_m2": 7.58, "asymmetry": 0.21, "Vzz_axis": "along b", "isotope": "69Ga", "quadrupole_coupling_size_MHz": 31.3, "highest_NQR_line_MHz": 15.8}, "Ga3": {"Vzz_1e21_V_per_m2": 6.95, "asymmetry": 0.07, "Vzz_axis": "along a", "isotope": "69Ga", "quadrupole_coupling_size_MHz": 28.7, "highest_NQR_line_MHz": 14.4}}}, "structure": {"cell": {"a": 4.036, "b": 4.085, "c": 7.985}, "sites": [["Sc", "2q", 0, 0, 0.2524], ["Zn", "1e", 0, 0.5, 0], ["Zn", "2t", 0.5, 0.5, 0.2422], ["Ga", "1b", 0.5, 0, 0], ["Ga", "1d", 0.5, 0, 0.5], ["Ga", "1g", 0, 0.5, 0.5]], "relaxed_in": "r²SCAN", "starting_structure": "a calculated one from the Alexandria database"}, "ground_state": {"method": "r²SCAN", "program": "dft", "energy_above_hull_meV_per_atom": 32, "magnetic_order": "none"}, "notes_on_the_results": {"notes": ["By Löwdin's projections, Ga1's p orbital along the axis of Vzz holds 0.97 electrons, and the two across it 1.04 each on average; Ga2's p orbital along the axis of Vzz holds 0.72 electrons, and the two across it 0.91 each on average; Ga3's p orbital along the axis of Vzz holds 0.73 electrons, and the two across it 0.92 each on average. These counts move charge from anions to cations, so they compare only between sites with like neighbours, and to about 0.03 electron. In our tests an imbalance of under 0.2 electron followed the gradient poorly.", "At Sc, Zn1 and Zn2, a coarser mesh of k-points may change the gradient by up to a quarter, or by 0.04 × 10²¹ V/m² where it is small."]}, "run_times": {"this_property": ["r²SCAN single point with electric field gradients, 2 runs (8 atoms): 17 s (1,452 k-points) and 27 s (2,800 k-points) on 16 vCPUs (AMD EPYC).", "r²SCAN single point (8 atoms, 648 k-points): 31 s on 4 vCPUs (AMD EPYC).", "Together these used 14 vCPU-minutes."]}}